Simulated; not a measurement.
{"formula": "HgVAsO6", "space_group": "P312", "property": "relaxed structure and formation energy", "method": {"name": "r²SCAN", "program": "dft", "known_error": "On oxides and halides in our tests, it missed measured formation enthalpies by 0.07 eV per atom and volumes by 1% on average. Its competing phases and elements may have used any of our builds. Put on one zero, their energies agreed within 0.13 meV per atom in nine of ten, but about one magnetic run in fifty ended in another state."}, "notes": ["A learned potential took the relaxation's first steps, and DFT finished it. No distortion of lower symmetry was looked for, except any that an order of spins or orbitals brings, so the crystal may be unstable against one.", "The values with spin–orbit coupling rest on a further run, with no atom moved. All the others leave it out.", "The hull is built from a list of measured and predicted phases of these elements, in the same method. Most of those were relaxed by a learned potential and then loosely by DFT, which in a few left the potential's cell as it was.", "In our tests the cohesive energies of 22 transition metals missed by 0.4 eV per atom on average, and a compound carries its elements' errors in proportion.", "Our list of phases has no other structure of this formula, so none was compared.", "The gap in r²SCAN is typically 20 to 30% too narrow, by our tests."], "values": {"formation_energy_eV_per_atom": -1.53, "energy_above_hull_meV_per_atom": 64, "cohesive_energy_eV_per_atom": 4.31, "band_gap_eV": 1.13, "gap_is_direct": false, "least_direct_gap_eV": 1.65, "density_g_per_cm3": 6.73, "volume_Å3_per_atom": 11.57, "magnetic_order": "none", "formation_energy_with_spin_orbit_eV_per_atom": -1.524, "band_gap_with_spin_orbit_eV": 1.08, "least_direct_gap_with_spin_orbit_eV": 1.59, "dimensions_of_bonding": 3, "is_polar": false, "nearest_neighbours_Å": {"As–O": 1.83, "V–O": 1.87, "Hg–O": 2.37}, "neighbours": {"Hg": "6 O at 2.37 Å [HgO₆ octahedron, angles 87 to 94°]", "V": "6 O at 1.87 Å [VO₆ octahedron, angles 78 to 97°]", "As": "6 O at 1.83 Å [AsO₆ octahedron, angles 80 to 97°]", "O": "1 As at 1.83 Å, 1 V at 1.87 Å (As–O–V 101°) and 1 Hg at 2.37 Å"}, "shortest_distances_of_other_pairs_Å": {"Hg–V": 3.77}, "lowest_mixture_of_other_formulas": [{"formula": "HgAs2O6", "space_group": "P-31m", "share_of_atoms": 0.5, "formation_energy_eV_per_atom": -1.137, "structure_is_from": "the Materials Project"}, {"formula": "HgV2O6", "space_group": "Pbca", "share_of_atoms": 0.5, "formation_energy_eV_per_atom": -2.052, "structure_is_from": "the Materials Project"}], "energy_above_that_mixture_meV_per_atom": 64}, "structure": {"cell": {"a": 4.943, "c": 4.924}, "sites": [["Hg", "1a", 0, 0, 0], ["V", "1d", "1/3", "2/3", 0.5], ["As", "1f", "2/3", "1/3", 0.5], ["O", "6l", 0.3842, 0.0062, 0.7075]], "relaxed_in": "r²SCAN", "before_relaxation": {"source": "a calculated one from the Alexandria database", "space_group": "P312", "cell": {"a": 5.03, "c": 5.016}, "sites": [["Hg", "1a", 0, 0, 0], ["V", "1d", "1/3", "2/3", 0.5], ["As", "1f", "2/3", "1/3", 0.5], ["O", "6l", 0.3838, 0.0057, 0.707]]}}, "notes_on_the_results": {"notes": ["Through its 6 O, Hg shares corners with 6 V and 6 As. Through its 6 O, V shares edges with 3 As, and corners with 6 Hg. Through its 6 O, As shares edges with 3 V, and corners with 6 Hg.", "The formation energy is relative to solid Hg, bcc V, black As (not its usual form) and O₂ molecules.", "No moments survive from a start with parallel spins.", "The band gap is indirect, from a point near k = (0.67, −0.33, 0.15) to Γ. The least direct gap lies at M. Here k is in the reciprocal axes of the conventional cell."]}, "run_times": {"relaxation_and_ground_state": ["The learned potential PET-OMat, first guess at the structure, which DFT may not use (9 atoms): 7 s on 4 vCPUs (Intel Xeon).", "r²SCAN single point, 3 runs (9 atoms): from 6 s (4×4×4 k-mesh) to 18 s (8×8×8 k-mesh) on 4 vCPUs (Intel Xeon), summing to 40 s.", "r²SCAN relaxation (9 atoms, 96 k-points, 6 steps): 13 s on 4 vCPUs (Intel Xeon).", "r²SCAN single point with band energies, 3 runs (9 atoms, 96 k-points): from 9 s (bands at 18 k-points) to 21 s (bands at 107 k-points) on 4 vCPUs (Intel Xeon), summing to 43 s.", "r²SCAN+SOC single point with band energies (9 atoms, 4×4×4 k-mesh, bands at 10 k-points): 17 s on 4 vCPUs (Intel Xeon).", "Together these used 8.0 vCPU-minutes."]}}